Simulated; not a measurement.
{"formula": "Cu(O2)(SeO3)", "space_group": "P2_12_12_1", "property": "altermagnetism and spin splitting", "method": {"name": "r²SCAN", "program": "dft", "known_error": "Its classing of a given order agreed with a second analysis for all 137 antiferromagnets in our tests, and r²SCAN overstated the largest splitting by 40% in the one metal that we set against photoemission (Yang et al., arXiv:2405.12575)."}, "notes": ["In the calculated order, spins are opposed in all of the Cu–Cu pairs at 4.58 Å and in none at 5.23 Å. The real crystal's pattern can be another.", "The remaining notes are on the crystal's structure and ground state.", "r²SCAN can choose the wrong magnetic order, or give one to a crystal that really has none."], "caution": "The crystal's structure or ground state is in some doubt; see the notes after the results.", "structure": {"cell": {"a": 5.232, "b": 7.268, "c": 10.704}, "sites": [["Cu", "4a", 0.2571, 0.0343, 0.4028], ["Se", "4a", 0.0924, 0.1852, 0.1383], ["O", "4a", 0.0202, 0.0938, 0.2815], ["O", "4a", 0.0608, 0.7218, 0.9042], ["O", "4a", 0.0805, 0.6098, 0.8194], ["O", "4a", 0.0643, 0.9881, 0.0514], ["O", "4a", 0.2001, 0.7774, 0.3968]], "relaxed_in": "r²SCAN", "starting_structure": "a calculated one from the Alexandria database"}, "values": {"is_altermagnet": true, "largest_spin_moment_within_a_sphere_μB": 0.53, "wave_type": "d", "mean_splitting_in_the_top_1_eV_of_filled_states_eV": 0.016, "mean_splitting_in_the_bottom_1_eV_of_empty_states_eV": 0.012, "largest_splitting_in_those_filled_states_eV": 0.092, "is_clearly_below_other_sorts_of_order": true, "best_other_order_less_best_altermagnet_meV_per_magnetic_atom": 1.5}, "ground_state": {"method": "r²SCAN", "program": "dft", "energy_above_hull_meV_per_atom": 123, "magnetic_order": "antiferromagnetic"}, "notes_on_the_results": {"notes": ["It is an altermagnet, of d-wave type. No translation or inversion takes one spin's atoms to the other's, but a twofold screw rotation does. So the two spins' bands are split, with a sign that changes across two surfaces through Γ. Of the orders that were searched, the best that isn't an altermagnet lies 2 meV per Cu higher. That compares the best order of each sort on the structure and k-points of the search's rougher runs, and so leaves out what each gains by relaxing. An order that alternates from cell to cell is no altermagnet. For each of the 7 distinct ways to double the cell, the one that is most like this order was also run, with no atom moved from this order's own relaxed structure. The lowest of those, which alternates across the (001) planes, lies 1.5 meV per Cu higher. The energy that is given for the best other order counts the lowest of the doubled cells too.", "The splittings leave out spin–orbit coupling, and are between each band and the same band of the other spin at its k-point. A mean splitting is over a mesh of 251 k-points that is skewed to keep off the planes where symmetry allows no splitting. The largest splitting found in the top 1 eV of the filled states is 0.092 eV, between −0.09 and 0.00 eV from the valence top, at a point near k = (0.27, 0.33, 0). Bands are paired in order of energy, which understates a splitting where they cross. Here k is in the reciprocal axes of the conventional cell.", "The remaining notes are on the crystal's structure and ground state.", "Another structure of this formula, one from the Materials Project in space group P2_1/c, lies 39 meV per atom below the crystal.", "Without a U, the gap in r²SCAN of a compound with moments on an open d shell can be several times too narrow."]}, "run_times": {"this_property": ["r²SCAN single point with band energies (28 atoms, 108 k-points, bands at 125 k-points, spin-polarised): 2.2 min on 16 vCPUs (AMD EPYC).", "r²SCAN single point, 8 runs (spin-polarised): from 30 s (28 atoms, 64 k-points) to 67 s (56 atoms, 32 k-points) on 16 vCPUs (AMD EPYC), summing to 5.8 min.", "Together these used 2.1 vCPU-hours."]}}